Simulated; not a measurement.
{"formula": "SrScP", "space_group": "P4/nmm", "property": "one free layer's structure and bands, and the energy to peel it off the crystal", "method": {"name": "r²SCAN+rVV10", "program": "dft", "known_error": "Layers with moments or a Hubbard U are all but untested against measurement, and in our tests of r²SCAN+rVV10 on others its exfoliation energies lay within the wide scatter of measurements for three crystals and 35% under the one measurement for a fourth, and of gapless layers only graphene has been compared, whose work function it put 0.3 eV too low."}, "notes": ["The layer's values leave out spin–orbit coupling.", "The free layer keeps the order of spins that it has within the crystal, though the crystal as a whole is antiferromagnetic, and no other was tried.", "r²SCAN can give a metal moments that the real one lacks, so the layer's may be false, and so may the bands that it has with them.", "The layer was relaxed with about 14 Å of vacuum between its images, keeping its symmetry, and wasn't tested for distortions or unstable vibrations. Its cell is converged to about 0.3% by its stress, with any steps made between relaxations in fixed cells.", "The space group and the ground state are the bulk crystal's, as are the sizes of the errors in the later notes, though their warnings about the method hold for the layer too."], "caution": "Some of these results are doubtful; see the notes after them.", "structure": {"free_layer": {"layer_group_in_its_standard_setting": "p4/nmm", "cell": {"a": 4.153, "b": 4.153, "gamma": 90.0}, "columns": ["element", "x", "y", "height_Å", "moment_within_its_sphere_μB"], "atoms": [["Sr", 0.0, 0.0, -2.941, 0.0], ["Sr", 0.5, 0.5, 2.941, 0.0], ["Sc", 0.0, 0.5, 0.0, 0.13], ["Sc", 0.5, 0.0, 0.0, 0.13], ["P", 0.5, 0.5, -1.749, -0.01], ["P", 0.0, 0.0, 1.749, -0.01]], "relaxed_in": "r²SCAN+rVV10"}, "bulk_crystal": {"origin_choice": 2, "cell": {"a": 4.198, "c": 9.656}, "sites": [["Sr", "2c", 0.25, 0.25, 0.3145], ["Sc", "2a", 0.75, 0.25, 0], ["P", "2c", 0.25, 0.25, 0.8304]], "relaxed_in": "r²SCAN+rVV10", "starting_structure": "a calculated one from the Alexandria database"}}, "values": {"exfoliation_energy_meV_per_Å2": 49.0, "exfoliation_energy_meV_per_atom": 144, "layer_band_gap_eV": 0.0, "layer_states_at_fermi_level_per_eV_per_atom": 0.66, "layer_work_function_eV": 2.81, "layer_magnetic_order": "ferromagnetic", "layer_net_moment_μB_per_formula_unit": 0.13, "layer_thickness_between_outermost_nuclei_Å": 5.88, "layer_strain_when_freed_percent": -1.1, "layer_spacing_in_the_crystal_Å": 9.66, "shortest_contact_between_layers_Å": 4.65}, "ground_state": {"method": "r²SCAN+rVV10", "program": "dft", "energy_above_hull_meV_per_atom": 104, "magnetic_order": "antiferromagnetic", "kind_of_order_is_decided_in_this_method": false}, "notes_on_the_results": {"notes": ["Those differ slightly, which adds to the error of any difference between the runs, and can by itself fail a check.", "The shortest contact between the crystal's layers is Sr–Sr, which may be partly a chemical bond, unlike those in the van der Waals crystals of our tests.", "The remaining notes are on the crystal's structure and ground state.", "The magnetic order is undecided, since the lowest states are too close to rank with confidence. DFT often gives a metal weak moments that the real one lacks, so this one's may not be real."]}, "run_times": {"this_property": ["r²SCAN+rVV10 single point, 2 runs (12 atoms, 676 k-points, spin-polarised): 48 s to 3.5 min each on 16 vCPUs (AMD EPYC).", "r²SCAN+rVV10 single point, 2 runs (6 atoms, spin-polarised, cell with vacuum): 37 s (169 k-points) and 2.4 min (196 k-points) on 4 vCPUs (Intel Xeon).", "r²SCAN+rVV10 relaxation in a fixed cell, 3 runs (6 atoms, 169 k-points, spin-polarised, cell with vacuum): from 42 s (4 steps) to 70 s (5 steps) on 16 vCPUs (AMD EPYC), summing to 3.0 min.", "r²SCAN+rVV10 single point with band energies (6 atoms, 196 k-points, bands at 77 k-points, spin-polarised, cell with vacuum): 37 s on 16 vCPUs (Intel Xeon).", "Together these used 2.3 vCPU-hours."]}}